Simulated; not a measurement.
{"material": "HfO2 with La on 6.25% of the cation sites and compensating vacancies on 1.56% of the O sites, as a (111) film at 0% biaxial strain", "wanted": "its permittivity, stiffness and piezoelectric constants", "series": ["Fluorite oxides with 2 La on cation sites and 1 anion vacancy, in a cell of 32 formula units, as a (111) film at 0% strain: the host changes", "HfO2 with 2 X on cation sites and 1 anion vacancy, in a cell of 32 formula units, as a (111) film at 0% strain: the element X changes", "HfO2 with 2n La on cation sites and n anion vacancies, in a cell of 32 formula units, as a (111) film at 0% strain: the number n changes", "HfO2 with 2 La on cation sites and 1 anion vacancy, in a cell of 32 formula units, as a (111) film: the strain changes"], "method": "Plane-wave PAW DFT in our DFT code, at 0 K, in a neutral periodic cell of 32 formula units, Hf30La2O63, with a smooth cutoff centred at 570 eV (510 in HSE06). Structures were searched with the learned potential PET-MAD, and relaxed on the forces of r²SCAN+rVV10. The cations are in one fixed quasi-random arrangement. Vacancies and guest anions are on the lowest sites that a search of each stress-free phase found. The search for the tetragonal phase leans against forms in which Hf and Zr lose their eighth bond, so such a form can lie lower. The film is a bulk cell with no surfaces, whose plane is held at this strain from the same composition's stress-free polar phase (positive is tensile). It can stretch and shear out of that plane. The other phases are clamped to that plane, each in the lowest of the orientations that fit it best. One that wasn't found may last in an orientation that fits less well. Values in r²SCAN, PBEsol and LDA are each relaxed again in that functional, on its own lattice. Gaps are between the last filled and the first empty level on four k-points that include Γ, after a search for lower electronic states, and HSE06's are on the r²SCAN+rVV10 structures. Optical permittivities and Born charges are by perturbation theory, on k-points that our DFT code refines. The ions' harmonic response, the stiffness and the Berry phases are by finite differences on the k-point (¼, ¼, ¼).", "definitions": "Permittivities are relative and at fixed strain, stiffnesses are at fixed field, and piezoelectric constants are the proper ones. All are those of one domain, with no part from moving walls, hopping defects or a change of phase. Axes 1, 2 and 3 are x, y and z, which lie along or near each cell's a, b and c. In the polar phase a is the long axis, and c points along the polarisation as counted from the fluorite structure. The tetragonal phase has a cell like the fluorite's, and its fourfold axis is that of its largest shift, which is usually a. d33f is along the normal of the film, with the plane across it clamped. A mean is a third of the trace. Stiffnesses are the slopes of the stress in the strained state, and C13 is that of σ3. The effective polar frequency is that at which one vibration with all the Born charges' strength would give the ions' part of the permittivity. The shifts are means along axis 3, for a field or a strain along it, and linearity is tested only there. Coordinations are Hoppe's effective ones.", "known_errors": ["Mean errors of r²SCAN+rVV10 against measurements at room temperature, with marks that were set beforehand: monoclinic and polar fluorites' static permittivity, 17% on 4 values (mark 25%); bulk yttria-stabilised zirconia's static permittivity, 21% on 4 values (mark 20%) and 44% on 1 change with doping, which misses; doped tetragonal and cubic films' static permittivity, 41% on 6 values (mark 25%), which misses; yttria-stabilised zirconia's optical permittivity, 9% on 1 value (mark 10%).", "For HfO2 and its alloys alone, the sizes were off by these amounts: static permittivity −31 to +145% (8 values).", "For ZrO2 and its alloys alone, the sizes were off by these amounts: static permittivity −11 to +27% (6 values); optical permittivity +9% (1 value).", "Laboratories differ by up to about half on these permittivities. Stiffnesses, piezoelectric constants, strained films and uncompensated vacancies weren't checked against measurements.", "Against denser k-meshes, in one or two doped cells, the semilocal permittivities, stiffnesses and e33 moved by 0.2% at most, and the shears' e by under 2%, but the one k-point splits tetragonal HfO2's two equal principal values by up to 6%.", "In 16 polar cells VASP, along our DFT code's patterns of shifts, differed on average by 2.9% in the ions' part of ε33, 3.7% in e33 and 0.6% in C33.", "In 3 doped hafnias, the standard deviation between two or three quasi-random arrangements was 0 to 2% in the monoclinic phase's mean static permittivity, 1 to 5% in the polar one's, 18 to 39% in the tetragonal one's and 7 to 43% in e33.", "In 5 doped zirconias, the standard deviation between two or three quasi-random arrangements was 0 to 1% in the monoclinic phase's mean static permittivity, 1 to 10% in the polar one's, 2 to 7% in the tetragonal one's and 3 to 32% in e33."], "doubts": ["Some of these results are doubtful; see the notes after them."], "phases": {"polar orthorhombic (Pca2₁)": {"mean_static_permittivity": {"r²SCAN+rVV10": 22.0, "r²SCAN": 22.8, "PBEsol": 23.4, "LDA": 22.1}, "static_permittivity_normal_to_the_film": {"r²SCAN+rVV10": 22.2, "r²SCAN": 23.0, "PBEsol": 23.5, "LDA": 22.2}, "static_permittivity_11_22_33": {"r²SCAN+rVV10": [19.8, 23.2, 23.1], "r²SCAN": [20.4, 24.1, 23.9], "PBEsol": [20.9, 25.1, 24.1], "LDA": [19.8, 23.7, 22.7]}, "mean_optical_permittivity": {"r²SCAN+rVV10": 4.71, "r²SCAN": 4.68, "PBEsol": 5.11, "LDA": 5.14}, "e33_C_per_m2": {"r²SCAN+rVV10": -1.41, "r²SCAN": -1.3, "PBEsol": -1.35, "LDA": -1.49}, "e31_C_per_m2": {"r²SCAN+rVV10": -1.62, "r²SCAN": -1.91, "PBEsol": -1.56, "LDA": -1.26}, "e32_C_per_m2": {"r²SCAN+rVV10": -1.51, "r²SCAN": -1.53, "PBEsol": -1.44, "LDA": -1.39}, "e15_C_per_m2": {"r²SCAN+rVV10": -0.29, "r²SCAN": -0.39, "PBEsol": -0.28, "LDA": -0.18}, "e24_C_per_m2": {"r²SCAN+rVV10": 0.58, "r²SCAN": 0.56, "PBEsol": 0.62, "LDA": 0.66}, "d33f_pm_per_V": {"r²SCAN+rVV10": -3.09, "r²SCAN": -3.51, "PBEsol": -2.9, "LDA": -2.37}, "C11_C22_C33_GPa": {"r²SCAN+rVV10": [368, 376, 379], "r²SCAN": [343, 375, 380], "PBEsol": [352, 362, 364], "LDA": [389, 380, 377]}, "C23_C13_C12_GPa": {"r²SCAN+rVV10": [128, 113, 142], "r²SCAN": [125, 103, 131], "PBEsol": [124, 112, 139], "LDA": [134, 128, 157]}, "C44_C55_C66_GPa": {"r²SCAN+rVV10": [92, 85, 120], "r²SCAN": [90, 78, 115], "PBEsol": [85, 79, 113], "LDA": [90, 88, 122]}, "gap_eV": {"r²SCAN+rVV10": 3.98, "r²SCAN": 4.03, "PBEsol": 3.5, "LDA": 3.47, "HSE06": 5.05}, "lattice_constants_A": {"r²SCAN+rVV10": [5.26, 5.045, 5.095], "r²SCAN": [5.277, 5.059, 5.111], "PBEsol": [5.255, 5.045, 5.093], "LDA": [5.207, 5.004, 5.048]}, "what_explains_them_in_r²SCAN+rVV10": {"volume_per_cation_site_A3": 33.81, "density_g_per_cm3": 10.192, "by_element": {"La": {"coordination": 6.5, "bond_A": 2.389, "bader_charge_e": 2.14, "mean_born_charge_e": 4.29, "shift_against_O_pm_per_MV_per_cm": 0.89, "shift_against_O_pm_per_percent_of_strain": -1.92}, "Hf": {"coordination": 6.6, "bond_A": 2.13, "bader_charge_e": 2.73, "mean_born_charge_e": 5.18, "shift_against_O_pm_per_MV_per_cm": 0.76, "shift_against_O_pm_per_percent_of_strain": -1.0}, "O": {"coordination": 3.3, "bond_A": 2.135, "bader_charge_e": -1.37, "mean_born_charge_e": -2.6}}, "mean_stress_in_the_plane_GPa": 0.2, "anions'_mean_polar_shift_A": 0.277, "vacancies'_and_guest_anions'_sites": [{"what": "anion vacancy", "bonded_sites": ["Hf", "Hf", "La"], "nearest_dopant_A": 2.0}], "effective_polar_frequency_per_cm": 296, "ions'_part_of_the_permittivity_33": {"linear": 18.4, "between fields of ±1 MV/cm": 18.4}, "with_the_ions_clamped": {"e33_C_per_m2": 0.58, "C33_GPa": 435}, "ions'_part_of_e33_C_per_m2": {"linear": -1.99, "between strains of ±0.5%": -2.0}}}, "tetragonal (P4₂/nmc)": {"orientation": "It has its fourfold axis at about 55° to the film's normal.", "mean_static_permittivity": {"r²SCAN+rVV10": 31.2, "r²SCAN": 32.9, "PBEsol": 34.1, "LDA": 31.8}, "static_permittivity_normal_to_the_film": {"r²SCAN+rVV10": 33.1, "r²SCAN": 33.9, "PBEsol": 36.5, "LDA": 34.1}, "static_permittivity's_principal_values": {"r²SCAN+rVV10": [22.8, 29.6, 41.3], "r²SCAN": [23.7, 31.2, 43.7], "PBEsol": [24.4, 31.5, 46.5], "LDA": [23.1, 29.7, 42.5]}, "mean_optical_permittivity": {"r²SCAN+rVV10": 4.71, "r²SCAN": 4.69, "PBEsol": 5.11, "LDA": 5.14}, "gap_eV": {"r²SCAN+rVV10": 4.65, "r²SCAN": 4.69, "PBEsol": 4.16, "LDA": 4.14, "HSE06": 5.8}, "lattice_constants_A": {"r²SCAN+rVV10": [5.166, 5.116, 5.112], "r²SCAN": [5.18, 5.129, 5.127], "PBEsol": [5.158, 5.115, 5.108], "LDA": [5.111, 5.071, 5.062]}, "share_of_Hf_and_Zr_with_eight_bonds_of_those_that_vacancies_allow": {"r²SCAN+rVV10": 0.34, "r²SCAN": 0.3, "PBEsol": 0.34, "LDA": 0.38}, "what_explains_them_in_r²SCAN+rVV10": {"angles_deg": [88.9, 90.9, 90.3], "volume_per_cation_site_A3": 33.77, "density_g_per_cm3": 10.205, "by_element": {"La": {"coordination": 7.8, "bond_A": 2.449, "bader_charge_e": 2.15, "mean_born_charge_e": 4.22, "shift_against_O_pm_per_MV_per_cm": 0.78}, "Hf": {"coordination": 6.6, "bond_A": 2.133, "bader_charge_e": 2.73, "mean_born_charge_e": 5.21, "shift_against_O_pm_per_MV_per_cm": 1.04}, "O": {"coordination": 3.3, "bond_A": 2.143, "bader_charge_e": -1.37, "mean_born_charge_e": -2.61}}, "mean_stress_in_the_plane_GPa": 0.2, "anions'_mean_tetragonal_shift_along_a_b_c_A": [0.22, 0.03, 0.11], "vacancies'_and_guest_anions'_sites": [{"what": "anion vacancy", "bonded_sites": ["Hf", "Hf", "Hf", "Hf"], "nearest_dopant_A": 4.2}], "effective_polar_frequency_per_cm": 239, "ions'_part_of_the_permittivity_33": {"linear": 25.3, "between fields of ±1 MV/cm": 25.4}}}, "monoclinic (P2₁/c)": {"not_found": "It distorted past our own limits for counting it as that phase. It ended 0.32 Å rms from the pure monoclinic phase, with 4 atoms over 0.7 Å from its sites, and 40% of the way to the polar phase."}}, "r²SCAN+rVV10_structure_of_the_polar_phase": {"cell_A": [[10.521, 0.004, 0.011], [-0.006, 10.091, 0.011], [-0.006, 0.004, 10.19]], "fractional_positions": {"La": "0.9927 0.0007 0.9939; 0.7530 0.5088 0.7521", "Hf": "0.9843 0.9906 0.5010; 0.0213 0.7521 0.7452; 0.0200 0.7565 0.2482; 0.9874 0.4880 0.0002; 0.9836 0.4894 0.4972; 0.0132 0.2602 0.7478; 0.0180 0.2628 0.2552; 0.7640 0.9838 0.7425; 0.7672 0.9951 0.2556; 0.7387 0.7675 0.0189; 0.7356 0.7612 0.4927; 0.7674 0.4901 0.2496; 0.7323 0.2571 0.0025; 0.7339 0.2558 0.4997; 0.4840 0.9913 0.9984; 0.4820 0.9933 0.4968; 0.4977 0.7642 0.7408; 0.5152 0.7582 0.2479; 0.4861 0.4884 0.0056; 0.4862 0.4869 0.5037; 0.5150 0.2514 0.7514; 0.5171 0.2580 0.2515; 0.2604 0.9913 0.7501; 0.2671 0.9917 0.2491; 0.2374 0.7531 0.9990; 0.2329 0.7573 0.4965; 0.2681 0.4847 0.7492; 0.2696 0.4910 0.2539; 0.2348 0.2632 0.0053; 0.2340 0.2562 0.5003", "O": "0.8530 0.8351 0.8658; 0.8837 0.8481 0.6224; 0.8697 0.8563 0.3763; 0.8752 0.8462 0.1351; 0.9503 0.5852 0.8186; 0.8243 0.5940 0.5457; 0.9380 0.5852 0.3081; 0.8108 0.5842 0.0492; 0.8746 0.3377 0.8818; 0.8837 0.3529 0.6212; 0.8657 0.3556 0.3758; 0.8843 0.3598 0.1296; 0.9275 0.0837 0.7842; 0.8090 0.0796 0.5572; 0.9355 0.0914 0.3201; 0.8059 0.0962 0.0841; 0.6136 0.8597 0.8744; 0.6269 0.8889 0.6238; 0.6144 0.8924 0.3752; 0.6314 0.9016 0.1276; 0.5835 0.6467 0.5909; 0.6866 0.6637 0.3135; 0.5723 0.6571 0.0717; 0.6083 0.3777 0.8832; 0.6256 0.3798 0.6213; 0.6194 0.3969 0.3750; 0.6336 0.3932 0.1280; 0.6773 0.1420 0.8293; 0.5671 0.1517 0.5741; 0.6797 0.1602 0.3240; 0.5599 0.1600 0.0733; 0.3640 0.8555 0.8718; 0.3779 0.8573 0.6189; 0.3654 0.8548 0.3713; 0.3893 0.8551 0.1207; 0.4597 0.5883 0.8247; 0.3272 0.5947 0.5767; 0.4370 0.5920 0.3268; 0.3231 0.5902 0.0748; 0.3661 0.3563 0.8758; 0.3832 0.3522 0.6264; 0.3698 0.3558 0.3783; 0.3828 0.3540 0.1286; 0.4298 0.0847 0.8190; 0.3160 0.0905 0.5725; 0.4332 0.0906 0.3217; 0.3159 0.0869 0.0681; 0.1254 0.8774 0.8634; 0.1332 0.8938 0.6198; 0.1162 0.8938 0.3744; 0.1464 0.8812 0.1308; 0.1967 0.6520 0.8191; 0.0730 0.6551 0.5685; 0.1851 0.6572 0.3221; 0.0660 0.6612 0.0654; 0.1206 0.3909 0.8770; 0.1354 0.3929 0.6277; 0.1204 0.3950 0.3778; 0.1369 0.4072 0.1284; 0.1731 0.1501 0.8322; 0.0669 0.1613 0.5661; 0.1864 0.1595 0.3231; 0.0757 0.1804 0.0852"}}, "notes_on_the_results": {"doubts": ["In every method the tetragonal cell has distorted with the cell's own period, and only 30 to 38% of the Hf and Zr that could have eight bonds keep them. That can halve its permittivity."]}, "run_times": ["one phase's search with PET-MAD, and its r²SCAN+rVV10 relaxations in our DFT code, 3 runs (95 atoms): 858 to 1,391 s each on 4 vCPUs (AMD EPYC).", "one phase's search with PET-MAD, and its r²SCAN+rVV10 relaxations in our DFT code, 3 runs (95 atoms): 836 to 1,743 s each on 8 vCPUs (AMD EPYC).", "one phase's r²SCAN+rVV10 relaxations in our DFT code as a clamped film, with starts and steps from PET-MAD, 3 runs (95 atoms): 140 to 657 s each on 8 vCPUs (Intel Xeon).", "r²SCAN+rVV10 relaxations and responses to fields and strains, for 2 phases, in our DFT code (95 atoms): 6,052 s on 16 vCPUs (AMD EPYC).", "the phases relaxed again in r²SCAN, in our DFT code, with steps from PET-MAD (95 atoms): 273 s on 8 vCPUs (Intel Xeon).", "r²SCAN relaxations and responses to fields and strains, for 2 phases, in our DFT code (95 atoms): 2,549 s on 16 vCPUs (AMD EPYC).", "the phases relaxed again in PBEsol, in our DFT code, with steps from PET-MAD (95 atoms): 183 s on 8 vCPUs (AMD EPYC).", "PBEsol relaxations and responses to fields and strains, for 2 phases, in our DFT code (95 atoms): 3,122 s on 16 vCPUs (Intel Xeon).", "the phases relaxed again in LDA, in our DFT code, with steps from PET-MAD (95 atoms): 150 s on 8 vCPUs (AMD EPYC).", "LDA relaxations and responses to fields and strains, for 2 phases, in our DFT code (95 atoms): 1,659 s on 16 vCPUs (AMD EPYC).", "HSE06 single points in our DFT code, with a search for lower electronic states (95 atoms): 23 s on one H100."]}